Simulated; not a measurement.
{"formula": "In5Np2Cl12", "space_group": "C2/m", "property": "electric field gradients and quadrupole couplings", "method": {"name": "r²SCAN+U (U = 1 eV on Np)", "program": "dft", "known_error": "In our tests on 74 crystals, none a known magnet or with a U, 83 quadrupole couplings lay typically 10% from the measured ones, but small ones can be far off, and in four salts with nearly degenerate d orbitals Fe's Mössbauer splittings were mostly 1.6 to 3 times too large."}, "notes": ["The gradients are for atoms at rest. Vzz is the tensor's principal value of largest size. A coupling is the size of eQVzz/h, for the isotope's tabulated quadrupole moment Q (Stone, IAEA, INDC(NDS)-0833, 2021). A site's number counts its element's sites in the structure's order.", "Spin–orbit coupling is left out, which can move the gradients at and beside In and Np. In our tests it moved some heavy elements' by next to nothing, and Bi's in Bi₂Se₃ by over half.", "The gradients are those of the magnetic state, whose order, uneven filling of the orbitals or slight distortion can give a site a gradient or an asymmetry that the structure's symmetry forbids. Where it makes a site's atoms differ, the largest is given. An NQR line leaves out the hyperfine field of that order, which would split it.", "The remaining notes are on the crystal's structure and ground state.", "The ground state's moments on neptunium are the spins alone, without the orbital moments that spin–orbit coupling brings. The real moments on neptunium, and their order, may be quite different, or they may vanish.", "r²SCAN+U can choose the wrong magnetic order, or give one to a crystal that really has none."], "caution": "The crystal's structure or ground state is in some doubt; see the notes after the results.", "values": {"sites": {"In1": {"Vzz_1e21_V_per_m2": 5.6, "asymmetry": 0.63, "isotope": "115In", "quadrupole_coupling_size_MHz": 105, "highest_NQR_line_MHz": 16.8}, "In2": {"Vzz_1e21_V_per_m2": -2.61, "asymmetry": 0.54, "isotope": "115In", "quadrupole_coupling_size_MHz": 48.8, "highest_NQR_line_MHz": 7.94}, "In3": {"Vzz_1e21_V_per_m2": -8.36, "asymmetry": 0.46, "isotope": "115In", "quadrupole_coupling_size_MHz": 156, "highest_NQR_line_MHz": 25.5}, "Np": {"Vzz_1e21_V_per_m2": null}, "Cl1": {"Vzz_1e21_V_per_m2": -5.39, "asymmetry": 0.56, "Vzz_axis": "at 79° to its shortest bond (to In)", "isotope": "35Cl", "quadrupole_coupling_size_MHz": 10.7, "highest_NQR_line_MHz": 5.6}, "Cl2": {"Vzz_1e21_V_per_m2": -3.32, "asymmetry": 0.26, "Vzz_axis": "at 63° to its shortest bond (to Np)", "isotope": "35Cl", "quadrupole_coupling_size_MHz": 6.56, "highest_NQR_line_MHz": 3.32}, "Cl3": {"Vzz_1e21_V_per_m2": 4.73, "asymmetry": 0.67, "Vzz_axis": "at 20° to its shortest bond (to In)", "isotope": "35Cl", "quadrupole_coupling_size_MHz": 9.35, "highest_NQR_line_MHz": 5.01}, "Cl4": {"Vzz_1e21_V_per_m2": -3.7, "asymmetry": 0.57, "Vzz_axis": "at 73° to its shortest bond (to Np)", "isotope": "35Cl", "quadrupole_coupling_size_MHz": 7.31, "highest_NQR_line_MHz": 3.85}}}, "structure": {"cell": {"a": 16.235, "b": 9.799, "c": 7.272, "beta": 106.61}, "sites": [["In", "2a", 0, 0, 0], ["In", "4i", 0.2427, 0, 0.502], ["In", "4i", 0.3412, 0, -0.0086], ["Np", "4h", 0, 0.2542, 0.5], ["Cl", "4i", 0.0783, 0, 0.7012], ["Cl", "4i", 0.4856, 0, 0.7163], ["Cl", "8j", 0.0978, 0.1893, 0.2411], ["Cl", "8j", 0.1698, 0.3081, 0.7193]], "relaxed_in": "r²SCAN+U (U = 1 eV on Np)", "starting_structure": "a calculated one from the Alexandria database"}, "ground_state": {"method": "r²SCAN+U", "program": "dft", "energy_above_hull_meV_per_atom": 54, "magnetic_order": "ferromagnetic", "kind_of_order_is_decided_in_this_method": false}, "notes_on_the_results": {"notes": ["In 10²¹ V/m², Vzz comes out as −17.1 (asymmetry 0.32) at Np. That isn't given as a value, since the f shell may be partly filled, and this calculation can't be relied on for which of its orbitals are filled.", "By Löwdin's projections, Cl1's p orbital along the axis of Vzz holds 1.86 electrons, and the two across it 1.77 each on average; Cl3's p orbital along the axis of Vzz holds 1.74 electrons, and the two across it 1.84 each on average; Cl4's p orbital along the axis of Vzz holds 1.86 electrons, and the two across it 1.78 each on average. These counts move charge from anions to cations, so they compare only between sites with like neighbours, and to about 0.03 electron. In our tests an imbalance of under 0.2 electron followed the gradient poorly.", "The remaining notes are on the crystal's structure and ground state.", "The crystal's relaxation moved far from the starting structure.", "The magnetic order is undecided, since the lowest states are too close to rank with confidence.", "The gap depends on the order: in r²SCAN+U and on the same k-points, another state, with opposed spins and no net moment, has a gap that is 0.13 eV wider.", "The electrons with a U may settle in several states, and this is the lowest that a search found in this cell."]}, "run_times": {"this_property": ["r²SCAN+U single point with electric field gradients (19 atoms, 80 k-points, spin-polarised): 84 s on 16 vCPUs (Intel Xeon).", "r²SCAN+U single point (19 atoms, 80 k-points, spin-polarised): 1.9 min on 16 vCPUs (Intel Xeon).", "Together these used 53 vCPU-minutes."]}}